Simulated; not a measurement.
{"material": "amorphous SiO₂/largely crystalline HfO₂ with an oxide layer of Rb", "family": "dipole layers between amorphous silica and largely crystalline hafnia", "design": {"dopant": "Rb", "codopant": null, "share": 50}, "added_cations_1e14_per_cm2": {"Rb": 7.26}, "method": "Learned potentials made this structure. NEP89 quenched the two films, and PET-MAD relaxed them, and then, with every mass set to 25 u, melted the middle of the stack at 5000 K, held it at 3200 K for 4.5 ps, cooled it to 1400 K in 9 ps and then to 100 K, and relaxed it. r²SCAN at 500 eV (PAW, Γ point, dipole correction) then relaxed it for up to 12 steps, towards 0.12 eV/Å. Atoms tagged 0 stayed where the potentials put them, and those tagged 2 moved as one body. The undoped stacks' and crystalline oxides' values were calculated beforehand in the DFT code, with the same PAW files. A threshold shift is the vacuum step of a blank, which is the same stack with a layer of HfO₂, less this stack's.", "check_against_measurements": "This method missed its check: for six elements, differences between mean shifts were 0.32 V off, where 0.25 was allowed and predicting no change gives 0.44. That supports a large change's direction, and not its size. The other quantities are unchecked. No measured shift was compared for Rb.", "limits": "There is no silicon channel, gate metal or fixed charge, and the layer was put at the interface by hand. The potentials have no explicit long-range electrostatics. PET-MAD's energies favour large dipoles more than r²SCAN's do, so it probably exaggerates differences between layers. The slab's free faces can set its gap. The melt's height is fixed by an assumed volume for each oxide, which the added thickness mostly repeats.", "note": "This is one small glass. Its step scatters from glass to glass by 0.6 to 1.2 V, depending on the layer, so only the mean of many is a prediction. A state's shares are as the DFT code divides it among the atoms, and another division would give other shares.", "zero_of_the_shifts": "The blank only adds HfO₂ to HfO₂, which should shift nothing, yet its vacuum step lies 0.26 ± 0.05 V from that of the stack with no layer, for an unknown cause. So the zero of these shifts is unsure by about that much, and those from the blank were mostly more negative than the measured ones.", "threshold_shift_of_all_cells_V": {"mean": -2.166, "standard_error": 0.126, "cells": 112, "mean_from_the_stack_with_no_layer": -1.906}, "r2SCAN": {"vacuum_step_hafnia_less_silica_eV": 0.872, "slab_gap_eV": 2.725, "highest_filled_state_shares": {"O": 0.93, "Si": 0.0, "Hf": 0.05, "Rb": 0.03}, "lowest_empty_state_shares": {"O": 0.62, "Si": 0.35, "Hf": 0.0, "Rb": 0.03}, "threshold_shift_V": -2.138, "largest_force_left_eV_per_angstrom": 0.11, "dopants": {"Rb": {"effective_coordination_number": 4.65, "oxygen_bond_angstrom": 2.843, "share_of_its_oxygens_on_Si": 0.33, "share_of_its_oxygens_on_Hf": 0.67}}, "Si_O_Si_bridges": 47, "oxygens_on_one_Si": 2, "O_O_bonds": 0}, "structure_from_the_learned_potentials": {"cell_angstrom": [10.5, 10.5, 29.0], "elements": "O O Si O O O O O O Si Si O Si Si Si O O O Si O O O Si O O O Si Si O O Si O O O Si O Si O O Si O O O O O Si O Si O Si Si O O Si Si Si O O O O O Si O O O O Si Si O O O O Hf O O Hf Hf O O Hf O O O Hf O O O O O O O O O Hf O O O Hf Hf O O Hf O Hf O O Hf O Hf O Hf O O O Hf O Hf Hf O O O O O Hf Hf O Hf Hf Hf Hf O O O O O O Hf O O O O Hf O O O O Rb Rb Rb Rb O Rb Rb Rb O Rb", "tags": "011110111000001011111011111000010110111000100010011000110110111011010101211221211111222112112222112221111222212121111222221121121111112211222222111111111111", "positions_angstrom": [[4.499, 5.243, 7.862], [1.909, 2.685, 9.628], [6.881, 5.092, 11.161], [7.497, 8.212, 13.173], [2.767, 8.758, 11.564], [5.368, 9.921, 7.692], [6.748, 5.669, 12.711], [8.575, 9.627, 10.378], [1.159, 5.998, 12.028], [0.792, 3.009, 8.512], [7.914, 2.068, 6.238], [8.447, 5.785, 8.371], [2.76, 0.124, 5.498], [0.438, 2.083, 5.728], [9.235, 6.113, 9.73], [2.792, 8.955, 5.084], [1.063, 7.416, 14.311], [9.995, 7.524, 9.613], [0.343, 7.075, 12.975], [7.909, 6.491, 10.851], [0.778, 9.815, 10.137], [0.823, 3.657, 5.343], [4.023, 7.728, 11.375], [6.408, 0.809, 9.697], [6.844, 0.064, 12.161], [8.633, 1.631, 11.034], [1.715, 2.5, 11.226], [3.788, 9.513, 7.885], [1.086, 4.467, 7.794], [6.609, 2.054, 5.233], [2.963, 7.455, 5.915], [4.363, 7.264, 9.829], [4.731, 3.863, 5.608], [7.815, 3.821, 11.148], [4.332, 5.689, 9.398], [4.02, 1.155, 5.079], [2.527, 5.287, 11.588], [10.271, 8.328, 12.049], [5.365, 8.405, 11.874], [8.201, 5.135, 6.914], [9.337, 1.757, 5.485], [6.716, 5.608, 6.345], [9.896, 4.864, 10.433], [8.079, 3.522, 6.942], [2.84, 0.066, 7.117], [6.01, 0.874, 8.107], [5.59, 5.006, 10.245], [5.057, 2.26, 5.766], [9.622, 5.495, 6.144], [9.344, 3.134, 10.689], [7.621, 0.439, 10.765], [3.342, 8.028, 7.392], [1.396, 0.926, 5.038], [5.08, 5.308, 6.333], [2.312, 10.037, 10.636], [7.95, 6.821, 12.584], [7.493, 1.018, 7.429], [0.186, 2.784, 11.686], [3.684, 6.312, 12.19], [1.676, 6.366, 5.932], [2.907, 5.194, 10.002], [6.212, 9.286, 12.962], [9.816, 2.817, 9.156], [4.261, 6.503, 5.534], [3.385, 9.927, 9.432], [9.326, 6.303, 13.228], [0.707, 5.04, 6.281], [10.011, 8.883, 10.541], [0.707, 1.94, 7.31], [2.584, 3.683, 12.043], [5.08, 1.998, 7.378], [5.437, 9.58, 14.284], [9.09, 4.715, 22.424], [5.502, 10.29, 20.396], [5.472, 3.935, 16.216], [3.838, 2.128, 23.529], [7.338, 2.129, 23.531], [5.075, 2.304, 19.476], [5.587, 6.077, 23.904], [5.625, 8.896, 18.827], [1.934, 10.148, 20.311], [9.563, 7.251, 19.799], [8.55, 9.768, 15.996], [8.892, 9.728, 17.817], [0.334, 8.852, 22.148], [9.091, 3.273, 23.953], [3.838, 8.851, 22.145], [7.133, 2.573, 18.138], [9.92, 1.009, 18.006], [3.842, 6.129, 21.945], [7.364, 5.216, 18.167], [5.645, 7.54, 20.278], [7.332, 8.85, 22.146], [9.082, 9.964, 22.431], [7.336, 6.131, 21.945], [9.083, 0.829, 23.903], [2.214, 4.789, 20.358], [0.422, 5.607, 19.806], [5.586, 9.967, 22.434], [7.342, 3.601, 22.137], [2.087, 3.27, 23.947], [0.536, 8.656, 19.798], [5.644, 5.041, 20.154], [5.644, 3.993, 18.142], [8.945, 4.922, 20.244], [0.338, 6.131, 21.944], [5.59, 4.717, 22.422], [5.586, 0.832, 23.91], [0.335, 7.374, 23.534], [9.489, 10.059, 20.237], [3.836, 7.375, 23.534], [1.004, 5.524, 17.91], [9.082, 8.519, 23.958], [4.369, 7.458, 18.074], [8.808, 3.644, 18.322], [1.956, 7.258, 19.891], [7.467, 6.464, 19.799], [0.336, 2.128, 23.528], [2.086, 6.075, 23.9], [3.84, 3.599, 22.135], [2.086, 0.828, 23.901], [0.334, 0.88, 21.944], [7.074, 10.49, 18.467], [0.089, 1.444, 19.808], [7.332, 7.375, 23.535], [9.289, 3.767, 16.506], [2.01, 3.722, 18.064], [2.086, 9.962, 22.429], [6.913, 1.385, 19.837], [3.872, 6.292, 19.736], [3.749, 4.789, 18.277], [0.208, 3.477, 19.143], [4.174, 10.262, 18.164], [0.258, 8.865, 17.893], [3.844, 0.88, 21.946], [2.086, 8.518, 23.956], [3.668, 0.825, 19.729], [2.128, 1.954, 19.16], [7.333, 0.881, 21.947], [0.338, 3.6, 22.133], [5.583, 8.522, 23.963], [2.09, 4.714, 22.422], [9.086, 6.077, 23.902], [5.589, 3.275, 23.948], [8.744, 2.203, 20.098], [7.431, 7.99, 18.334], [6.383, 7.159, 15.855], [3.83, 2.425, 14.422], [6.301, 0.887, 16.075], [9.758, 6.658, 16.272], [2.316, 0.976, 11.497], [10.498, 1.556, 15.434], [2.46, 9.151, 16.35], [3.05, 5.791, 15.648], [2.136, 3.095, 16.286], [7.692, 3.63, 14.469]]}, "structure_after_r2SCAN": {"cell_angstrom": [10.5, 10.5, 29.0], "elements": "O O Si O O O O O O Si Si O Si Si Si O O O Si O O O Si O O O Si Si O O Si O O O Si O Si O O Si O O O O O Si O Si O Si Si O O Si Si Si O O O O O Si O O O O Si Si O O O O Hf O O Hf Hf O O Hf O O O Hf O O O O O O O O O Hf O O O Hf Hf O O Hf O Hf O O Hf O Hf O Hf O O O Hf O Hf Hf O O O O O Hf Hf O Hf Hf Hf Hf O O O O O O Hf O O O O Hf O O O O Rb Rb Rb Rb O Rb Rb Rb O Rb", "tags": "011110111000001011111011111000010110111000100010011000110110111011010101211221211111222112112222112221111222212121111222221121121111112211222222111111111111", "positions_angstrom": [[4.499, 5.243, 7.862], [1.903, 2.669, 9.621], [6.901, 5.057, 11.144], [7.538, 8.156, 13.136], [2.811, 8.754, 11.573], [5.368, 9.921, 7.692], [6.798, 5.594, 12.702], [8.597, 9.593, 10.34], [1.163, 5.98, 11.923], [0.792, 3.009, 8.512], [7.914, 2.068, 6.238], [8.447, 5.785, 8.371], [2.76, 0.124, 5.498], [0.438, 2.083, 5.728], [9.25, 6.088, 9.728], [2.792, 8.955, 5.084], [1.16, 7.304, 14.247], [10.021, 7.49, 9.597], [0.375, 7.014, 12.944], [7.933, 6.45, 10.842], [0.796, 9.772, 10.14], [0.823, 3.657, 5.343], [4.041, 7.696, 11.376], [6.413, 0.793, 9.689], [6.867, -0.0, 12.132], [8.643, 1.591, 11.006], [1.719, 2.48, 11.225], [3.788, 9.513, 7.885], [1.086, 4.467, 7.794], [6.609, 2.054, 5.233], [2.963, 7.455, 5.915], [4.33, 7.25, 9.811], [4.731, 3.863, 5.608], [7.809, 3.775, 11.052], [4.337, 5.675, 9.402], [4.02, 1.155, 5.079], [2.54, 5.254, 11.573], [10.272, 8.275, 12.038], [5.418, 8.334, 11.822], [8.201, 5.135, 6.914], [9.337, 1.757, 5.485], [6.716, 5.608, 6.345], [9.908, 4.825, 10.401], [8.079, 3.522, 6.942], [2.84, 0.066, 7.117], [6.01, 0.874, 8.107], [5.612, 5.007, 10.225], [5.057, 2.26, 5.766], [9.622, 5.495, 6.144], [9.345, 3.098, 10.666], [7.638, 0.391, 10.749], [3.342, 8.028, 7.392], [1.396, 0.926, 5.038], [5.08, 5.308, 6.333], [2.324, 10.013, 10.644], [7.992, 6.758, 12.584], [7.493, 1.018, 7.429], [0.185, 2.756, 11.658], [3.699, 6.277, 12.17], [1.676, 6.366, 5.932], [2.928, 5.141, 9.99], [6.247, 9.211, 12.933], [9.81, 2.797, 9.126], [4.261, 6.503, 5.534], [3.384, 9.922, 9.423], [9.371, 6.227, 13.196], [0.707, 5.04, 6.281], [10.026, 8.842, 10.538], [0.707, 1.94, 7.31], [2.59, 3.656, 12.032], [5.08, 1.998, 7.378], [5.444, 9.507, 14.232], [9.331, 4.516, 22.314], [5.74, 10.095, 20.288], [5.689, 3.718, 16.122], [4.08, 1.929, 23.42], [7.58, 1.93, 23.422], [5.306, 2.095, 19.357], [5.829, 5.878, 23.795], [5.875, 8.686, 18.744], [2.161, 9.955, 20.188], [9.796, 7.027, 19.7], [8.7, 9.509, 15.886], [9.116, 9.509, 17.701], [0.576, 8.653, 22.038], [9.332, 3.074, 23.844], [4.079, 8.652, 22.036], [7.371, 2.365, 18.044], [10.164, 0.784, 17.883], [4.084, 5.93, 21.836], [7.588, 5.016, 18.052], [5.876, 7.336, 20.185], [7.574, 8.651, 22.037], [9.324, 9.765, 22.322], [7.578, 5.932, 21.836], [9.325, 0.63, 23.794], [2.462, 4.583, 20.24], [0.666, 5.39, 19.704], [5.827, 9.768, 22.325], [7.584, 3.402, 22.028], [2.329, 3.072, 23.838], [0.763, 8.435, 19.699], [5.891, 4.834, 20.037], [5.876, 3.779, 18.064], [9.174, 4.704, 20.12], [0.58, 5.933, 21.835], [5.832, 4.518, 22.313], [5.828, 0.633, 23.801], [0.576, 7.175, 23.425], [9.732, 9.845, 20.12], [4.078, 7.176, 23.424], [1.236, 5.319, 17.804], [9.324, 8.32, 23.849], [4.616, 7.253, 17.968], [9.041, 3.436, 18.252], [2.203, 7.056, 19.78], [7.705, 6.247, 19.701], [0.578, 1.929, 23.418], [2.327, 5.876, 23.791], [4.082, 3.4, 22.026], [2.328, 0.63, 23.792], [0.576, 0.681, 21.835], [7.321, 10.284, 18.376], [0.35, 1.214, 19.688], [7.574, 7.176, 23.426], [9.534, 3.57, 16.428], [2.249, 3.519, 17.96], [2.327, 9.764, 22.32], [7.158, 1.174, 19.743], [4.099, 6.09, 19.639], [3.984, 4.59, 18.174], [0.46, 3.257, 19.046], [4.434, 10.06, 18.061], [0.466, 8.624, 17.79], [4.085, 0.681, 21.837], [2.328, 8.319, 23.847], [3.902, 0.614, 19.626], [2.381, 1.735, 19.001], [7.575, 0.682, 21.838], [0.58, 3.402, 22.024], [5.825, 8.323, 23.854], [2.332, 4.516, 22.313], [9.328, 5.878, 23.793], [5.83, 3.076, 23.839], [8.996, 1.982, 19.973], [7.676, 7.78, 18.241], [6.55, 6.959, 15.836], [4.059, 2.231, 14.346], [6.474, 0.71, 16.051], [9.934, 6.448, 16.252], [2.317, 0.955, 11.481], [10.72, 1.375, 15.348], [2.706, 8.918, 16.334], [3.208, 5.605, 15.599], [2.366, 2.936, 16.159], [7.872, 3.498, 14.487]]}, "run_times": ["melt and quench of 2 cells with the learned potential PET-MAD, 64 runs (156 atoms): 2,021 to 5,232 s each on 4 vCPUs (AMD EPYC, Intel Xeon).", "r²SCAN relaxation, 121 runs (156 atoms): 140 to 1,164 s each on 16 vCPUs (AMD EPYC, Intel Xeon).", "HSE06 single point, 4 runs (156 atoms): 389 to 1,005 s each on 16 vCPUs (AMD EPYC, Intel Xeon)."]}